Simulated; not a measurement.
{"formula": "Na2LaAcTe4", "space_group": "P2/m", "property": "band gap", "method": {"name": "HSE06, without phonons or spin–orbit coupling, but for the values that name the coupling", "program": "dft", "known_error": "In our tests on 150 semiconductors to which it gave 1 to 4 eV, HSE06 missed the measured gap by 0.3 eV on average, and was up to about 1 eV too narrow in ionic ones."}, "notes": ["HSE06's band edges were sought on its k-mesh, at points where the ground state's bands lie at or near their edges, and where its own levels pointed to a narrower gap. So a place that symmetry doesn't fix is usually taken from those bands, and is only rough.", "The change that spin–orbit coupling makes to the gap is from HSE06 made self-consistent with it.", "In our tests on 16 gaps under 4 eV, HSE06 with the coupling was 0.2 eV narrower than measured on average, and it can be 1 eV narrower in an ionic crystal.", "Coordinates of k are in the reciprocal axes of the conventional cell."], "structure": {"cell": {"a": 7.894, "b": 4.683, "c": 8.115, "beta": 110.03}, "sites": [["Na", "1a", 0, 0, 0], ["Na", "1f", 0, 0.5, 0.5], ["La", "1e", 0.5, 0.5, 0], ["Ac", "1g", 0.5, 0, 0.5], ["Te", "2m", 0.2528, 0, 0.7573], ["Te", "2n", 0.2484, 0.5, 0.2429]], "relaxed_in": "r²SCAN+rVV10", "starting_structure": "a calculated one from the Alexandria database"}, "values": {"band_gap_eV": 2.1, "gap_type": "indirect, but nearly direct", "valence_top_at": "near k = (0.03, 0.09, −0.04)", "conduction_bottom_at": "zone-boundary point k = (0.5, 0.5, −0.5)", "least_direct_gap_eV": 2.12, "least_direct_gap_at": "Γ", "band_gap_with_spin_orbit_eV": 1.85, "least_direct_gap_with_spin_orbit_eV": 1.87}, "ground_state": {"method": "r²SCAN+rVV10", "program": "dft", "energy_above_hull_meV_per_atom": 3, "band_gap_eV": 1.82, "band_gap_with_spin_orbit_eV": 1.61, "magnetic_order": "none"}, "run_times": {"this_property": ["HSE06 single point with band energies, 2 runs (8 atoms): 12 s (18 k-points, bands at 2 k-points) and 55 s (45 k-points, bands at 7 k-points) on 16 vCPUs.", "HSE06+SOC single point with band energies (8 atoms, 18 k-points, bands at 2 k-points): 7.3 min on 32 vCPUs (Intel Xeon).", "Together these used 4.2 vCPU-hours."]}}